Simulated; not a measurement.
{"formula": "C28H26Si2", "space_group": "P-1", "property": "refractive index and optical absorption", "method": {"name": "r²SCAN+rVV10 by independent particles, moved to HSE06's gap, without excitons, local fields, phonons or spin–orbit coupling", "program": "dft", "known_error": "In our tests on three crystals of molecules or rare-gas atoms the refractive index was 6 to 9% too high, partly because their relaxed cells are denser than the measured ones."}, "notes": ["Local fields, which are strong in a molecule or a molecular ion, would lower the index most along its bonds, and can halve the birefringence.", "The onsets rest on HSE06's gap, which is too narrow in such crystals, and leave out excitons, which lower a real edge and so take back much of that error, or reverse it. In our two tests, that gap lay 0.3 and 0.4 eV above the measured edge of absorption.", "Coordinates of k are in the reciprocal axes of the conventional cell."], "caution": "Some of these results are doubtful; see the notes after them.", "values": {"refractive_index_at_long_wavelengths": 2.05, "electronic_permittivity": 4.41, "refractive_index_at_589_nm": 1.23, "refractive_index_at_589_nm_by_polarisation": {"at 27° from c": 0.0, "at 51° from a": 1.54, "at 43° from b": 2.16}, "birefringence_at_long_wavelengths": 1.051, "birefringence_at_589_nm": 2.158, "abbe_number": null, "onset_of_direct_absorption_at_1_per_μm_eV": 1.53, "onset_above_band_gap_eV": 0.07, "onset_of_direct_absorption_at_10_per_μm_eV": 1.55, "direct_absorption_at_589_nm_per_μm": 0, "efficiency_of_an_ideal_solar_cell_0.5_μm_thick_by_direct_absorption_percent": 26.0}, "structure": {"cell": {"a": 6.095, "b": 6.799, "c": 16.07, "alpha": 79.5, "beta": 86.06, "gamma": 61.92}, "sites": [["Si", "2i", 0.0026, 0.3385, 0.355], ["C", "2i", 0.0926, 0.7419, 0.7332], ["C", "2i", 0.1378, 0.5327, 0.3154], ["C", "2i", 0.1662, 0.6755, 0.9898], ["C", "2i", 0.181, 0.7952, 0.7858], ["C", "2i", 0.1886, 0.6511, 0.079], ["C", "2i", 0.2822, 0.5204, 0.5825], ["C", "2i", 0.2374, 0.078, 0.4226], ["C", "2i", 0.2669, 0.7955, 0.9385], ["C", "2i", 0.2807, 0.8559, 0.8464], ["C", "2i", 0.3047, 0.747, 0.1154], ["C", "2i", 0.3868, 0.8929, 0.9756], ["C", "2i", 0.4076, 0.8744, 0.0637], ["C", "2i", 0.4066, 0.9835, 0.8315], ["C", "2i", 0.4724, 0.0108, 0.9112], ["H", "2i", -0.0116, 0.3202, 0.7291], ["H", "2i", 0.0707, 0.6007, 0.9631], ["H", "2i", 0.1105, 0.5547, 0.1198], ["H", "2i", 0.1762, 0.5943, 0.3681], ["H", "2i", 0.2415, 0.4635, 0.5289], ["H", "2i", 0.1778, 0.9472, 0.4361], ["H", "2i", 0.3135, 0.4448, 0.2838], ["H", "2i", 0.3577, 0.6362, 0.5577], ["H", "2i", 0.3167, 0.7266, 0.1836], ["H", "2i", 0.2655, 0.116, 0.4831], ["H", "2i", 0.4277, 0.3734, 0.6215], ["H", "2i", 0.4173, 0.0082, 0.3919], ["H", "2i", 0.4475, 0.0512, 0.7697]], "relaxed_in": "r²SCAN+rVV10", "starting_structure": "a measured one from the Crystallography Open Database"}, "ground_state": {"method": "r²SCAN+rVV10", "program": "dft", "energy_above_hull_meV_per_atom": 190, "magnetic_order": "none"}, "notes_on_the_results": {"notes": ["Every transition is moved up by 0.47 eV, which makes the least direct gap 1.53 eV, as in HSE06. The band gap in HSE06 is 1.45 eV, and without phonons nothing is absorbed between the two.", "The transition across r²SCAN+rVV10's least direct gap, at the zone-boundary point k = (0.5, 0, −0.5), is weak: its Kane energy 2|p|²/m is 0.47 eV, as a mean over polarisations. The first transition at that point whose mean Kane energy is 1 eV or more lies 1.67 eV higher. But absorption is strong just above that gap, so the transition across the least direct gap doesn't describe the edge.", "Some polarisation reaches 1 per μm at 1.53 eV, and each has done so by 3.10 eV. But they don't all reach it at once until 3.47 eV.", "Up to 9 eV, the mean ε₂, smoothed by 0.1 eV, has 7 peaks, of which the lowest in energy and the most prominent are 5.0 at 1.7 eV, 5.3 at 4.2 eV, 2.5 at 5.1 eV and 3.9 at 6.7 eV.", "Light of 589 nm lies above the direct gap, so the index there is the real part of a complex one, which we haven't tested and which can change fast with the wavelength. The mean index rises by 0.0858 from 656 to 486 nm, for an Abbe number of 2.7, which doesn't count, since the crystal absorbs at or near those wavelengths.", "The mean indices, the absorption, its onsets and the efficiency are from n and k averaged over the three principal polarisations, whose permittivities are the eigenvalues of the complex tensor. The electronic permittivity is the mean of those eigenvalues in the static limit, and so needn't be the mean index squared. At 589 nm the three polarisations have indices of 0.00, 1.54 and 2.16, and coefficients 4πk/λ of 21, under 0.01 and under 0.01 per μm. The onsets that are given for single polarisations are for linear ones, which needn't be these. Where the polarisations differ much, a real film or powder can be far from their mean, depending on its grains' size and orientation. For the first polarisation, ε₁ is negative, with next to no ε₂, so no transition absorbs that light and it is reflected. The index, which is the real part of a complex one, is then nearly zero. The coefficient only says how fast the light dies away inside the crystal, and counts as zero in the mean. Strong transitions at lower photon energies push at least one polarisation's ε₁ near or below zero there. Local fields and those transitions' lifetimes would move and weaken that resonance, so the values at this wavelength are only rough.", "Sunlight (AM1.5G) offers 30.8 mA/cm² above the band gap of 1.45 eV, of which a film 500 nm thick on a mirror, with no reflection at its front, absorbs 24.6 by direct transitions. With only the radiative loss of a perfect absorber with that gap, a film's efficiency would be 26.0%.", "At photon energies where a polarisation has a negative ε₁ and an ε₂ under 0.05, it reflects light and hardly absorbs it, so its k counts as zero in the absorption, the onsets and the efficiency. That holds for a uniform film, and for these smeared lines, which have no far tails. Lines with tails could absorb much of that light, and so could a film of very fine grains, unless all three ε₁ are negative. Counting that k would raise the efficiency from 26.0 to 27.7%.", "The remaining notes are on the crystal's structure and ground state.", "The crystal's relaxation moved far from the starting structure.", "Its volume ends 6% smaller than in the measured structure from which it began. The calculation leaves out thermal and zero-point expansion.", "In our tests on crystals of molecules, so narrow a gap in r²SCAN+rVV10 was typically 25 to 40% narrower than HSE06's, which may itself be too narrow."]}, "run_times": {"this_property": ["HSE06 single point with band energies (56 atoms, 24 k-points, bands at 5 k-points): 50 s on 32 vCPUs (Intel Xeon).", "r²SCAN+rVV10 single point with independent-particle optics (56 atoms, 32 k-points, 16-point k-mesh for the optics, 211 bands, k·p interpolation between the k-points): 50 s on 16 vCPUs (Intel Xeon).", "r²SCAN+rVV10 single point with independent-particle optics (56 atoms, 32 k-points, 1 k-point for the optics, 68 empty bands): 36 s on 16 vCPUs (Intel Xeon).", "Together these used 50 vCPU-minutes."]}}